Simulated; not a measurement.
{"formula": "YCo2NiB", "space_group": "P4/mmm", "property": "relaxed structure and formation energy", "method": {"name": "r²SCAN", "program": "dft", "known_error": "On magnetic metals in our tests, it missed measured formation enthalpies by 0.08 eV per atom and volumes by 2% on average. Its competing phases and elements may have used any of our builds. Put on one zero, their energies agreed within 0.13 meV per atom in nine of ten, but about one magnetic run in fifty ended in another state."}, "notes": ["A learned potential took the relaxation's first steps, and DFT finished it. No distortion of lower symmetry was looked for, except any that an order of spins or orbitals brings, so the crystal may be unstable against one.", "The hull is built from a list of measured and predicted phases of these elements, in the same method. Most of those were relaxed by a learned potential and then loosely by DFT, which in a few left the potential's cell as it was.", "In our tests the cohesive energies of 22 transition metals missed by 0.4 eV per atom on average, and a compound carries its elements' errors in proportion.", "The states at the Fermi level are averaged over about 0.1 eV.", "Our list of phases has no other structure of this formula, so none was compared.", "r²SCAN puts the magnetic metals Cr, Fe and Co too low in energy beside many of their compounds, so one that has been made can seem unstable, most of all where that element is among its competing phases. In our tests, the formation energies of CoSb, Co₂P, Zr₂Co, HfCo₂, FeGe, FeSi and Cr₃Si lay about 0.1 to 0.2 eV per atom above measured ones, but those of Pt's alloys with Cr or Fe (CrPt₃, FePt, FePt₃ and Fe₃Pt) lay about as far below.", "r²SCAN can give a metal moments that are too large, or that the real one lacks, and can choose the wrong order."], "caution": "Some of these results are doubtful; see the notes after them.", "values": {"formation_energy_eV_per_atom": -0.262, "energy_above_hull_meV_per_atom": 117, "cohesive_energy_eV_per_atom": 5.15, "band_gap_eV": 0.0, "states_at_fermi_level_per_eV_per_atom": 0.16, "unenhanced_sommerfeld_coefficient_mJ_per_K2_per_mol_of_atoms": 0.37, "density_g_per_cm3": 7.28, "volume_Å3_per_atom": 12.6, "magnetic_order": "antiferromagnetic", "kind_of_order_is_decided_in_this_method": true, "net_moment_μB_per_formula_unit": 0.0, "dimensions_of_bonding": 3, "is_polar": false, "nearest_neighbours_Å": {"Co–B": 1.99, "Ni–B": 1.99, "Y–Co": 2.81}, "neighbours": {"Y": "8 Co at 2.81 Å and 4 Ni at 2.82 Å [cuboctahedron]", "Co": "2 B at 1.99 Å (180° apart), 4 Y at 2.81 Å, 4 Ni at 2.81 Å and 4 Co at 2.82 Å", "Ni": "2 B at 1.99 Å (180° apart), 8 Co at 2.81 Å and 4 Y at 2.82 Å", "B": "2 Ni at 1.99 Å and 4 Co at 1.99 Å [BNi₂Co₄ octahedron]"}, "shortest_distances_of_other_pairs_Å": {"Y–Y": 3.97, "Ni–Ni": 3.97}, "lowest_mixture_of_other_formulas": [{"formula": "YCo2B2", "space_group": "I4/mmm", "share_of_atoms": 0.477, "formation_energy_eV_per_atom": -0.526, "structure_is_from": "the Materials Project"}, {"formula": "Y15Ni32", "space_group": "F-43m", "share_of_atoms": 0.239, "formation_energy_eV_per_atom": -0.371, "structure_is_from": "the Materials Project"}, {"formula": "YCo11", "space_group": "I4_1/amd", "share_of_atoms": 0.228, "formation_energy_eV_per_atom": -0.06, "structure_is_from": "our own calculations"}, {"formula": "YNi4B", "space_group": "P6/mmm", "share_of_atoms": 0.056, "formation_energy_eV_per_atom": -0.464, "structure_is_from": "the Materials Project"}], "energy_above_that_mixture_meV_per_atom": 117}, "structure": {"cell": {"a": 3.982, "c": 3.974}, "sites": [["Y", "1a", 0, 0, 0], ["Co", "2e", 0, 0.5, 0.5], ["Ni", "1c", 0.5, 0.5, 0], ["B", "1d", 0.5, 0.5, 0.5]], "relaxed_in": "r²SCAN", "before_relaxation": {"source": "a calculated one from the Alexandria database", "space_group": "P4/mmm", "cell": {"a": 3.977, "c": 3.965}, "sites": [["Y", "1a", 0, 0, 0], ["Co", "2e", 0, 0.5, 0.5], ["Ni", "1c", 0.5, 0.5, 0], ["B", "1d", 0.5, 0.5, 0.5]]}}, "notes_on_the_results": {"notes": ["The formation energy is relative to hcp Y (ferromagnetic in r²SCAN, unlike the real metal; the moments lower that metal by about 40 meV per Y atom), ferromagnetic fcc Co (lower in r²SCAN than its usual form), ferromagnetic fcc Ni and α-rhombohedral B.", "In its magnetic order, a distortion strains the crystal by up to 1.6%, which is averaged out in the structure that is given.", "It has no gap, as the valence and conduction bands overlap, by at least 0.65 eV."]}, "run_times": {"relaxation_and_ground_state": ["The learned potential PET-OMat, first guess at the structure, which DFT may not use (5 atoms): 7 s on 4 vCPUs (Intel Xeon).", "r²SCAN single point, 17 runs: from 6 s (5 atoms, 128 k-points, spin-polarised) to 38 s (20 atoms, 126 k-points, spin-polarised, light settings) on 4 vCPUs (AMD EPYC), summing to 4.2 min.", "r²SCAN single point (10 atoms, 9×9×9 k-mesh, spin-polarised): 15 s on 16 vCPUs (AMD EPYC).", "r²SCAN relaxation (5 atoms, 588 k-points, spin-polarised, 6 steps): 19 s on 4 vCPUs (AMD EPYC).", "r²SCAN relaxation, 3 runs (spin-polarised): from 7 s (5 atoms, 1,296 k-points, 4 steps) to 19 s (10 atoms, 300 k-points, 6 steps) on 16 vCPUs (AMD EPYC), summing to 41 s.", "r²SCAN single point with band energies, 4 runs (10 atoms, 9×9×9 k-mesh, spin-polarised): from 17 s (bands at 15 k-points) to 38 s (bands at 515 k-points) on 16 vCPUs (AMD EPYC), summing to 1.8 min.", "Together these used 62 vCPU-minutes."]}}